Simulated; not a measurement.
{"formula": "Y3Pt3Al", "space_group": "Cmcm", "property": "plasma frequency and Fermi velocity", "method": {"name": "r²SCAN", "program": "The DFT code and BoltzTraP2 26.3.1", "known_error": "In our tests on 28 metals, its plasma frequencies missed the measured ones by 13% in the median and were mostly too high, most of all in the magnets Fe and FeSn, at 1.7 and 2.6 times the measured."}, "notes": ["BoltzTraP2 interpolated the bands from 947 irreducible k-points. The sums over the Fermi surface are at 300 K, without spin–orbit coupling. The plasma frequency is Drude's, unscreened. All electrons are taken to have one mean free path λ, which isn't calculated. Correlations that make electrons heavier are left out."], "values": {"plasma_frequency_eV": 3.36, "rms_fermi_velocity_1e5_m_per_s": 4.37, "resistivity_times_mean_free_path_1e-16_ohm_m2": 20.8, "lowest_plasma_frequency_eV": 2.27, "highest_plasma_frequency_eV": 4.73, "resistivity_times_mean_free_path_along_best_axis_1e-16_ohm_m2": 11.8, "resistivity_times_mean_free_path_along_worst_axis_1e-16_ohm_m2": 37.3}, "structure": {"cell": {"a": 4.001, "b": 10.471, "c": 14.35}, "sites": [["Y", "4c", 0, 0.0149, 0.25], ["Y", "8f", 0, 0.2894, 0.1083], ["Pt", "4c", 0, 0.7388, 0.25], ["Pt", "8f", 0, 0.4248, 0.5884], ["Al", "4a", 0, 0, 0]], "relaxed_in": "r²SCAN", "starting_structure": "a calculated one from the Alexandria database"}, "ground_state": {"method": "r²SCAN", "program": "dft", "energy_above_hull_meV_per_atom": 61, "magnetic_order": "none"}, "notes_on_the_results": {"notes": ["The plasma frequency is 4.73 eV along a, 2.49 along c and 2.27 along b, with a root mean square of 3.36. On their own k-mesh, these sums have 0.48 states per eV and atom at the Fermi level.", "The resistivity times λ is 11.8 × 10⁻¹⁶ Ω m² along a, 30.3 along c and 37.3 along b, with a harmonic mean of 20.8."]}, "run_times": {"this_property": ["r²SCAN single point with band energies, 8 runs (14 atoms, 160 k-points): from 10 s (bands at 60 k-points) to 71 s (bands at 474 k-points) on 16 vCPUs, summing to 4.2 min.", "BoltzTraP2, band interpolation and Boltzmann transport, 4 runs (14 atoms, 10 bands): from 3 s (60 irreducible k-points) to 7 s (947 irreducible k-points) on 4 vCPUs (AMD EPYC), summing to 17 s.", "Together these used 68 vCPU-minutes."]}}